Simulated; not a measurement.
{"material": "amorphous SiO₂/largely crystalline HfO₂ with an oxide layer of 75% Lu and 25% P", "family": "dipole layers between amorphous silica and largely crystalline hafnia", "design": {"dopant": "Lu", "codopant": "P", "share": 25}, "added_cations_1e14_per_cm2": {"Lu": 5.44, "P": 1.81}, "method": "Learned potentials made this structure. NEP89 quenched the two films, and PET-MAD relaxed them, and then, with every mass set to 25 u, melted the middle of the stack at 5000 K, held it at 3200 K for 4.5 ps, cooled it to 1400 K in 9 ps and then to 100 K, and relaxed it. r²SCAN at 500 eV (PAW, Γ point, dipole correction) then relaxed it for up to 12 steps, towards 0.12 eV/Å. Atoms tagged 0 stayed where the potentials put them, and those tagged 2 moved as one body. The undoped stacks' and crystalline oxides' values were calculated beforehand in the DFT code, with the same PAW files. A threshold shift is the vacuum step of a blank, which is the same stack with a layer of HfO₂, less this stack's. In trials with P alone, no chain of bonds joined the silica to the hafnia in 3 of 16 cells. The shift of such a cell is that of two separate faces with the oxide between them, and not of a bonded gate stack.", "check_against_measurements": "This method missed its check: for six elements, differences between mean shifts were 0.32 V off, where 0.25 was allowed and predicting no change gives 0.44. That supports a large change's direction, and not its size. The other quantities are unchecked. No measured shift was compared for Lu. No measured shift was compared for P.", "limits": "There is no silicon channel, gate metal or fixed charge, and the layer was put at the interface by hand. The potentials have no explicit long-range electrostatics. PET-MAD's energies favour large dipoles more than r²SCAN's do, so it probably exaggerates differences between layers. The slab's free faces can set its gap. The melt's height is fixed by an assumed volume for each oxide, which the added thickness mostly repeats.", "note": "This is one small glass. Its step scatters from glass to glass by 0.6 to 1.2 V, depending on the layer, so only the mean of many is a prediction. A state's shares are as the DFT code divides it among the atoms, and another division would give other shares.", "zero_of_the_shifts": "The blank only adds HfO₂ to HfO₂, which should shift nothing, yet its vacuum step lies 0.26 ± 0.05 V from that of the stack with no layer, for an unknown cause. So the zero of these shifts is unsure by about that much, and those from the blank were mostly more negative than the measured ones.", "threshold_shift_of_all_cells_V": {"mean": -0.301, "standard_error": 0.088, "cells": 125, "mean_from_the_stack_with_no_layer": -0.046}, "r2SCAN": {"vacuum_step_hafnia_less_silica_eV": -0.794, "slab_gap_eV": 4.392, "highest_filled_state_shares": {"Si": 0.0, "O": 0.95, "Hf": 0.05, "P": 0.0, "Lu": 0.0}, "lowest_empty_state_shares": {"Si": 0.27, "O": 0.63, "Hf": 0.06, "P": 0.0, "Lu": 0.03}, "threshold_shift_V": -0.832, "largest_force_left_eV_per_angstrom": 0.247, "dopants": {"Lu": {"effective_coordination_number": 5.16, "oxygen_bond_angstrom": 2.205, "share_of_its_oxygens_on_Si": 0.41, "share_of_its_oxygens_on_Hf": 0.59}, "P": {"effective_coordination_number": 3.97, "oxygen_bond_angstrom": 1.531, "share_of_its_oxygens_on_Si": 0.25, "share_of_its_oxygens_on_Hf": 0.5}}, "Si_O_Si_bridges": 42, "oxygens_on_one_Si": 12, "O_O_bonds": 0}, "structure_from_the_learned_potentials": {"cell_angstrom": [10.5, 10.5, 29.0], "elements": "Si Si O O Si O O Si O Si Si Si O O O O Si Si O O O O Si O O O O O Si O Si O O O O O Si O Si O Si O O O O O O O O O Si O Si Si Si Si O Si O O O O O Si Si O O O O O O Si O O O O O O Hf O O O O O Hf O O Hf O Hf O O Hf O O O Hf Hf O Hf Hf O O Hf O O O O Hf Hf O Hf Hf Hf O O O O Hf O O O O O O O Hf O Hf Hf O O Hf O O O O Hf Hf Hf O Hf O O O P O O O Lu Lu O O O P O Lu Lu O Lu O O O O O Lu", "tags": "1001111011100101110100101010010110101001110001111110100011100001001110101122122121122222211111211212222112122221212111122211111121222121212111221111111111111111111111", "positions_angstrom": [[5.903, 5.409, 14.024], [10.06, 7.42, 6.109], [2.42, 7.739, 7.247], [3.803, 7.941, 9.501], [0.171, 9.312, 11.685], [0.514, 3.512, 9.205], [6.373, 9.58, 13.186], [6.4, 3.985, 6.655], [2.406, 1.071, 10.34], [5.325, 3.008, 12.732], [7.747, 2.698, 11.012], [7.18, 6.887, 5.802], [9.618, 8.591, 7.161], [4.238, 2.529, 11.597], [2.889, 2.609, 8.171], [0.314, 7.722, 12.019], [0.189, 3.751, 10.782], [6.327, 4.906, 9.306], [6.654, 5.325, 5.712], [10.43, 5.247, 11.329], [2.307, 5.9, 5.451], [6.117, 7.909, 5.072], [5.264, 7.876, 10.235], [0.992, 3.598, 6.645], [6.156, 6.534, 9.678], [8.722, 7.001, 5.243], [9.787, 5.971, 13.928], [6.251, 1.048, 8.219], [8.091, 9.01, 7.525], [2.569, 4.187, 16.096], [3.432, 8.661, 8.097], [0.78, 9.67, 10.149], [5.452, 4.627, 12.669], [0.709, 1.144, 8.093], [4.732, 4.388, 9.516], [4.889, 4.062, 7.225], [7.597, 3.349, 15.462], [2.571, 5.163, 7.926], [4.986, 8.916, 5.697], [1.647, 5.579, 13.341], [1.625, 0.2, 9.174], [1.144, 10.004, 12.884], [0.806, 8.001, 5.205], [0.138, 6.085, 6.87], [6.625, 2.439, 6.074], [5.828, 9.432, 10.018], [7.429, 1.217, 10.418], [9.142, 3.727, 15.837], [9.351, 2.853, 11.201], [7.177, 4.066, 10.394], [5.481, 8.266, 13.297], [2.778, 10.134, 8.09], [0.32, 6.202, 12.654], [1.266, 2.675, 7.98], [3.678, 4.028, 8.291], [6.469, 0.862, 6.594], [4.971, 7.78, 11.811], [2.683, 2.078, 11.57], [7.759, 1.815, 15.002], [7.447, 4.266, 7.854], [7.717, 10.283, 6.538], [4.834, 8.659, 7.303], [3.55, 8.438, 5.01], [6.825, 0.083, 9.435], [1.484, 5.181, 6.7], [7.299, 7.582, 7.288], [1.532, 3.213, 11.546], [8.058, 9.628, 8.995], [9.261, 9.974, 11.976], [5.354, 0.035, 5.669], [4.317, 8.533, 14.399], [2.321, 7.546, 5.632], [2.579, 7.815, 20.34], [0.302, 10.32, 17.424], [3.668, 4.337, 23.939], [6.113, 7.832, 23.986], [7.756, 1.042, 20.325], [6.433, 6.08, 22.174], [7.55, 0.832, 22.454], [2.585, 5.975, 18.244], [3.712, 6.076, 21.978], [0.353, 5.454, 16.625], [0.009, 7.275, 19.054], [8.967, 9.579, 21.977], [7.551, 4.331, 22.46], [8.921, 7.832, 23.935], [3.667, 0.832, 23.929], [2.302, 7.829, 22.456], [6.108, 0.827, 23.979], [1.383, 4.33, 17.985], [5.624, 2.345, 18.838], [8.692, 9.859, 15.118], [0.927, 8.397, 17.687], [5.293, 5.855, 18.107], [8.915, 0.834, 23.931], [2.599, 9.655, 18.248], [3.722, 9.503, 16.058], [10.215, 6.079, 23.563], [5.037, 7.608, 19.994], [2.302, 4.331, 22.46], [4.966, 9.577, 23.558], [6.432, 2.582, 22.172], [1.187, 9.58, 22.176], [6.545, 4.3, 18.627], [0.674, 2.467, 17.262], [6.112, 4.327, 23.99], [10.293, 4.319, 19.34], [8.96, 2.585, 21.978], [4.964, 6.078, 23.566], [2.298, 0.832, 22.459], [3.711, 2.588, 21.98], [9.108, 6.14, 19.773], [7.553, 7.829, 22.46], [3.944, 2.776, 19.964], [1.183, 6.079, 22.169], [0.339, 1.356, 19.856], [5.114, 4.446, 20.109], [7.678, 7.55, 20.07], [9.303, 2.565, 19.888], [8.919, 4.337, 23.936], [3.715, 9.577, 21.974], [1.182, 2.58, 22.169], [3.061, 0.836, 20.18], [4.725, 8.157, 17.179], [2.537, 4.293, 20.303], [7.841, 4.258, 20.23], [1.619, 1.04, 18.445], [4.98, 2.482, 14.18], [10.214, 9.579, 23.565], [3.766, 6.045, 19.871], [0.863, 7.827, 23.986], [0.858, 0.832, 23.987], [4.964, 2.58, 23.565], [5.712, 9.746, 19.048], [0.862, 4.328, 23.986], [7.911, 5.847, 18.052], [3.671, 7.83, 23.928], [3.85, 9.336, 19.884], [10.213, 2.58, 23.563], [6.336, 7.659, 18.445], [6.899, 2.452, 12.415], [6.878, 0.794, 18.628], [6.438, 9.578, 22.166], [8.961, 6.082, 21.977], [9.683, 8.095, 16.529], [1.466, 0.634, 13.885], [4.839, 5.203, 15.183], [6.333, 6.938, 13.77], [4.515, 0.726, 16.565], [9.596, 1.39, 16.346], [4.357, 2.814, 16.12], [2.183, 7.969, 16.233], [8.4, 2.157, 18.1], [2.147, 0.102, 15.115], [8.411, 8.972, 16.323], [7.304, 4.689, 14.541], [8.91, 6.013, 15.892], [0.848, 4.332, 14.838], [7.323, 7.895, 16.3], [7.897, 0.353, 13.301], [0.292, 1.544, 14.301], [8.062, 9.93, 17.493], [2.925, 2.724, 18.24], [2.511, 1.486, 13.099], [6.473, 3.492, 16.666], [3.629, 6.361, 16.412]]}, "structure_after_r2SCAN": {"cell_angstrom": [10.5, 10.5, 29.0], "elements": "Si Si O O Si O O Si O Si Si Si O O O O Si Si O O O O Si O O O O O Si O Si O O O O O Si O Si O Si O O O O O O O O O Si O Si Si Si Si O Si O O O O O Si Si O O O O O O Si O O O O O O Hf O O O O O Hf O O Hf O Hf O O Hf O O O Hf Hf O Hf Hf O O Hf O O O O Hf Hf O Hf Hf Hf O O O O Hf O O O O O O O Hf O Hf Hf O O Hf O O O O Hf Hf Hf O Hf O O O P O O O Lu Lu O O O P O Lu Lu O Lu O O O O O Lu", "tags": "1001111011100101110100101010010110101001110001111110100011100001001110101122122121122222211111211212222112122221212111122211111121222121212111221111111111111111111111", "positions_angstrom": [[6.279, 5.316, 13.765], [10.06, 7.42, 6.109], [2.42, 7.739, 7.247], [3.8, 7.924, 9.493], [0.249, 9.182, 11.49], [0.548, 3.466, 9.23], [6.413, 9.535, 13.085], [6.4, 3.985, 6.655], [2.394, 1.041, 10.26], [5.318, 3.006, 12.586], [7.744, 2.661, 10.963], [7.18, 6.887, 5.802], [9.618, 8.591, 7.161], [4.227, 2.572, 11.441], [2.889, 2.609, 8.171], [0.413, 7.598, 11.746], [0.199, 3.626, 10.804], [6.337, 4.899, 9.291], [6.654, 5.325, 5.712], [10.461, 5.132, 11.272], [2.307, 5.9, 5.451], [6.117, 7.909, 5.072], [5.262, 7.841, 10.22], [0.992, 3.598, 6.645], [6.174, 6.525, 9.643], [8.722, 7.001, 5.243], [10.102, 5.978, 13.819], [6.251, 1.048, 8.219], [8.091, 9.01, 7.525], [3.003, 4.286, 15.833], [3.432, 8.661, 8.097], [0.814, 9.566, 9.971], [5.549, 4.615, 12.496], [0.709, 1.144, 8.093], [4.738, 4.402, 9.503], [4.889, 4.062, 7.225], [8.01, 3.28, 15.122], [2.571, 5.163, 7.926], [4.986, 8.916, 5.697], [1.907, 5.558, 13.032], [1.617, 0.181, 9.114], [1.296, 9.796, 12.64], [0.806, 8.001, 5.205], [0.138, 6.085, 6.87], [6.625, 2.439, 6.074], [5.808, 9.409, 9.994], [7.463, 1.161, 10.39], [9.548, 3.676, 15.499], [9.346, 2.756, 11.188], [7.21, 4.036, 10.345], [5.708, 8.122, 13.227], [2.778, 10.134, 8.09], [0.513, 6.146, 12.472], [1.266, 2.675, 7.98], [3.678, 4.028, 8.291], [6.469, 0.862, 6.594], [5.009, 7.709, 11.801], [2.721, 1.991, 11.502], [8.133, 1.724, 14.736], [7.447, 4.266, 7.854], [7.717, 10.283, 6.538], [4.834, 8.659, 7.303], [3.55, 8.438, 5.01], [6.811, 0.051, 9.421], [1.484, 5.181, 6.7], [7.299, 7.582, 7.288], [1.482, 3.033, 11.64], [8.052, 9.606, 8.992], [9.348, 9.849, 11.768], [5.354, 0.035, 5.669], [4.718, 8.156, 14.522], [2.321, 7.546, 5.632], [3.144, 7.707, 20.054], [0.715, 10.362, 17.142], [4.269, 4.227, 23.666], [6.714, 7.721, 23.713], [8.387, 0.947, 20.066], [7.034, 5.969, 21.901], [8.15, 0.721, 22.181], [3.128, 5.853, 18.021], [4.313, 5.966, 21.705], [0.733, 5.418, 16.45], [0.501, 7.23, 18.828], [9.567, 9.469, 21.704], [8.151, 4.22, 22.187], [9.521, 7.722, 23.662], [4.268, 0.722, 23.656], [2.902, 7.718, 22.183], [6.709, 0.717, 23.706], [1.87, 4.318, 17.746], [6.124, 2.223, 18.529], [8.897, 9.573, 14.636], [1.25, 8.399, 17.426], [5.839, 5.794, 17.879], [9.515, 0.723, 23.658], [2.921, 9.575, 17.994], [3.999, 9.41, 15.983], [10.815, 5.969, 23.29], [5.606, 7.523, 19.876], [2.902, 4.22, 22.187], [5.567, 9.467, 23.285], [7.032, 2.471, 21.899], [1.787, 9.47, 21.903], [7.107, 4.179, 18.367], [1.18, 2.473, 16.908], [6.713, 4.216, 23.717], [10.842, 4.282, 19.139], [9.561, 2.474, 21.705], [5.564, 5.968, 23.293], [2.899, 0.721, 22.186], [4.312, 2.477, 21.707], [9.656, 6.042, 19.547], [8.154, 7.719, 22.187], [4.468, 2.673, 19.689], [1.783, 5.969, 21.896], [0.946, 1.381, 19.534], [5.684, 4.313, 19.826], [8.242, 7.468, 19.848], [9.863, 2.523, 19.648], [9.519, 4.227, 23.663], [4.315, 9.467, 21.701], [1.782, 2.47, 21.896], [3.648, 0.729, 19.826], [4.953, 8.184, 17.341], [3.111, 4.203, 20.074], [8.392, 4.168, 19.991], [2.153, 1.027, 18.082], [4.927, 2.474, 14.011], [10.814, 9.469, 23.292], [4.344, 5.944, 19.612], [1.464, 7.717, 23.713], [1.458, 0.721, 23.714], [5.564, 2.47, 23.292], [6.359, 9.658, 18.812], [1.462, 4.217, 23.713], [8.438, 5.754, 17.846], [4.271, 7.72, 23.655], [4.374, 9.193, 19.499], [10.813, 2.47, 23.29], [6.851, 7.57, 18.331], [6.858, 2.387, 12.32], [7.451, 0.746, 18.414], [7.038, 9.468, 21.893], [9.561, 5.971, 21.704], [9.986, 8.107, 16.304], [1.701, 0.347, 13.683], [5.364, 5.146, 15.046], [6.722, 6.844, 13.479], [4.561, 0.732, 16.386], [10.017, 1.4, 16.116], [4.728, 2.876, 15.999], [2.505, 7.827, 16.071], [8.855, 2.265, 17.895], [2.432, -0.293, 14.823], [8.728, 8.976, 16.003], [7.662, 4.489, 14.079], [9.323, 5.959, 15.773], [1.26, 4.349, 14.624], [7.592, 7.972, 16.248], [8.0, 0.272, 13.058], [0.565, 1.252, 14.143], [8.565, 10.165, 16.993], [3.42, 2.762, 17.964], [2.745, 1.218, 12.93], [6.947, 3.463, 16.366], [4.118, 6.361, 16.19]]}, "run_times": ["melt and quench of 2 cells with the learned potential PET-MAD, 64 runs (166 atoms): 4,031 to 7,036 s each on 4 vCPUs (AMD EPYC).", "r²SCAN relaxation, 126 runs (166 atoms): 109 to 1,159 s each on 16 vCPUs (AMD EPYC, Intel Xeon).", "HSE06 single point, 4 runs (166 atoms): 487 to 1,197 s each on 16 vCPUs (AMD EPYC, Intel Xeon)."]}